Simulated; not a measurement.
{"formula": "AlNbO4", "space_group": "Pnc2", "property": "effective masses", "method": {"name": "r²SCAN without spin–orbit coupling or phonons, as the bare bands' conductivity masses, averaged over each edge's carriers at 300 K", "program": "The DFT code and BoltzTraP2 26.3.1"}, "notes": ["A carrier's mass is the harmonic mean over directions.", "The distance to the next band is the least at one k-point, among the states within 0.1 eV of the edge.", "Coordinates of k are in the reciprocal axes of the conventional cell.", "The remaining notes are on the crystal's structure and ground state.", "In a wide-gap oxide of Ti, V, Nb, Ta, Mo or W, the gap in r²SCAN is typically 0 to 15% below the measured edge of absorption, by our tests."], "caution": "Some of these results are doubtful; see the notes after them.", "values": {"electron_mass_mₑ": 5.3, "electron_masses_by_direction_mₑ": {"along c": 3.1, "along b": 5.8, "along a": 14}, "electron_density_of_states_mass_mₑ": 21, "effective_density_of_conduction_states_at_300_K_per_cm3": 2.4e+21, "conduction_bottom_at": "near k = (0.27, 0.28, 0.33)", "distance_to_the_next_conduction_band_eV": 0.0, "hole_mass_mₑ": 2.2, "hole_masses_by_direction_mₑ": {"along c": 0.99, "along a": 3.9, "along b": 8.9}, "hole_density_of_states_mass_mₑ": 3.5, "effective_density_of_valence_states_at_300_K_per_cm3": 1.7e+20, "valence_top_at": "Γ", "distance_to_the_next_valence_band_eV": 0.3}, "structure": {"cell": {"a": 4.82, "b": 4.601, "c": 5.459}, "sites": [["Al", "2a", 0, 0, 0], ["Nb", "2b", 0.5, 0, 0.3577], ["O", "4c", 0.1741, 0.2341, 0.2687], ["O", "4c", 0.3172, 0.7161, 0.544]], "relaxed_in": "r²SCAN", "starting_structure": "a guess, made by putting other elements into a known structure and scaling its cell"}, "ground_state": {"method": "r²SCAN", "program": "dft", "energy_above_hull_meV_per_atom": 40, "magnetic_order": "none"}, "notes_on_the_results": {"notes": ["HSE06 puts the conduction bottom near k = (0.25, 0.14, 0.5), so the electrons' masses may differ from these.", "The remaining notes are on the crystal's structure and ground state.", "The crystal lies 40 meV per atom above another structure of this formula, one from the Materials Project in space group C2/m."], "on_the_method": {"known_error": "We have no test on bands as narrow as its electrons', whose masses depend strongly on the functional, and whose real carriers often hop as small polarons, while in our tests the holes' masses of nine semiconductors were 13% off HSE06's."}}, "run_times": {"this_property": ["r²SCAN single point with band energies, 3 runs (12 atoms, 96 k-points): from 8 s (bands at 1 k-point) to 15 s (bands at 84 k-points) on 4 vCPUs (AMD EPYC), summing to 36 s.", "r²SCAN single point with band energies, 4 runs (12 atoms, 96 k-points): from 7 s (bands at 288 k-points) to 10 s (bands at 320 k-points) on 16 vCPUs (AMD EPYC), summing to 37 s.", "BoltzTraP2, band interpolation and Boltzmann transport (12 atoms, 7 bands, 609 irreducible k-points): 32 s on 4 vCPUs (AMD EPYC).", "Together these used 14 vCPU-minutes."]}}